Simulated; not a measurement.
{"formula": "MnAl12", "space_group": "Im-3", "property": "phonon-limited electrical resistivity", "method": {"name": "An attempt at harmonic phonons and their coupling to the electrons by linear response in r²SCAN, without spin–orbit coupling, and then at the Boltzmann equation, whose result our own script scales to the converged plasma energy", "program": "dft", "known_error": "In our tests it gave 0.35 to 1.6 times the measured resistivities of 37 compounds, and typically 0.85 times."}, "notes": ["The remaining notes are on the crystal's structure and ground state.", "r²SCAN can give a metal moments that are too large, or that the real one lacks, and can choose the wrong order."], "caution": "Some of these results are doubtful; see the notes after them.", "values": {"resistivity_300K_microohm_cm": null}, "structure": {"cell": {"a": 7.457}, "sites": [["Mn", "2a", 0, 0, 0], ["Al", "24g", 0, 0.1868, 0.3042]], "relaxed_in": "r²SCAN", "starting_structure": "a calculated one from the Materials Project"}, "ground_state": {"method": "r²SCAN", "program": "dft", "energy_above_hull_meV_per_atom": 3, "magnetic_order": "antiferromagnetic"}, "notes_on_the_results": {"notes": ["No value is given. The ground state has moments, which a run in PBEsol didn't keep, and this calculation is of the crystal without them.", "The run's numbers follow all the same. They may be far off.", "The DFT code relaxed the crystal again in r²SCAN, where its volume is 1.7% smaller. Linear response gave its harmonic phonons and their coupling to the electrons, on a mesh that stands for a supercell 13 Å wide. The electrons' smearing of 0.4 eV, with which the phonons were calculated, can hide a weak charge-density wave.", "By the Boltzmann equation, phonons give a perfect crystal 12.0 μΩ cm at 300 K.", "Carriers, in r²SCAN: a plasma energy of 4.03 eV, 0.21 states per eV per atom at the Fermi level, and a root mean square speed of 0.68 × 10⁶ m/s. The density of states is averaged over much less than 0.1 eV, and a mean over that range differs from it.", "Scattering: λ = 0.19, and λ_tr = 0.19 with each collision counted by how much it turns the current. Half of λ_tr comes from phonons under 31.3 meV. The lifetime, by Drude's formula, is 25.1 fs.", "In μΩ cm, the resistivity is 1207 λ_tr over the square of the plasma energy in eV, times 0.88 for how fully 300 K excites the phonons, and times 0.99 for the rest: the current favours the states that scatter least, and the bands change within kT of the Fermi level. With only the temperature and the phonons' excitation changed, as in Ziman's formula, it rises by 0.414% per K at 300 K, and falls to 0.97 μΩ cm at 77 K, where that formula errs high. Half of the resistivity at 77 K comes from phonons under 21.3 meV.", "The mean free path, weighted by the current, is 21.7 nm. A square wire 8 nm wide along an edge of the cubic cell would have 37.7 μΩ cm, if its walls scatter every electron diffusely. Wires in other directions may differ: in our two tests on cubic metals, they gave up to 7% more in NiAl, and about twice as much in ReO₃.", "By Drude's formula, the resistivity is scaled from the plasma energy on the Fermi surface's mesh to the converged one. The mean free path isn't scaled, and its change with the mesh isn't given. With an eighth of the points on the mesh for the Fermi surface, the resistivity comes out 4% higher, and the wire's differs by 18%. The density of states on the mesh for the Fermi surface is 4% above the converged one, so λ is probably about as much too high. The phonons' own mesh wasn't refined."]}, "run_times": {"this_property": ["r²SCAN single point, 2 runs (13 atoms): 5 s (4×4×4 k-mesh) and 7 s (8×8×8 k-mesh) on 4 vCPUs (AMD EPYC).", "r²SCAN relaxation (13 atoms, 6×6×6 k-mesh, 5 steps): 5 s on 16 vCPUs (AMD EPYC).", "r²SCAN DFPT electron–phonon coupling with its ground state, Boltzmann resistivity and Eliashberg equations (13 atoms, 6×6×6 k-mesh, 2×2×2 q-mesh, 14×14×14 fine k- and q-mesh): 30 min on 16 vCPUs (AMD EPYC).", "Together these used 8.1 vCPU-hours."]}}